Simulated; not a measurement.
{"formula": "CoIr", "space_group": "Pmmn", "property": "magnetic ground state among collinear orders", "method": {"name": "r²SCAN", "program": "dft", "known_error": "On metals of V to Ni other than oxides and halides in our tests, it told rightly whether a magnet has a net moment or is an antiferromagnet in 82 of 96, made strong magnets' net moments 14% too large on average, and gave moments to 13 of 22 that have no magnetic order. Its competing phases and elements may have used any of our builds. Put on one zero, their energies agreed within 0.13 meV per atom in nine of ten, but about one magnetic run in fifty ended in another state."}, "notes": ["The moments are spins alone, and a site's is that within a sphere whose radius is about 0.4 of its atom's shortest bond.", "The values with spin–orbit coupling rest on a further run, with no atom moved and the spins started along c. All the others leave it out.", "r²SCAN puts the magnetic metals Cr, Fe and Co too low in energy beside many of their compounds, so one that has been made can seem unstable, most of all where that element is among its competing phases.", "Plain r²SCAN's moments in the antiferromagnetic metals that we tested were about right where the measured ones are large, but 1 to 2 μB too high where those are about 2 μB or less. Plain r²SCAN also gives moments, small or large, to many metals that have no magnetic order."], "caution": "Some of these results are doubtful; see the notes after them.", "values": {"magnetic_order": "antiferromagnetic", "kind_of_order_is_decided_in_this_method": true, "net_moment_μB_per_formula_unit": 0.0, "site_moments_μB": {"Co": [1.96, -1.96], "Ir": [0.34, -0.34]}, "with_spin_orbit": {"sizes_of_spin_moments_μB": {"Co": 1.95, "Ir": 0.33}}, "without_it_on_the_same_k_points": {"sizes_of_spin_moments_μB": {"Co": 1.97, "Ir": 0.35}}, "list_of_orders": [{"order": "the ground state's order (spins opposed in none of the Co–Co pairs at 2.55 Å, none at 2.65 Å and all at 4.64 Å)", "energy_meV_per_magnetic_atom": -47}, {"order": "parallel spins", "energy_meV_per_magnetic_atom": 0}, {"order": "spins opposed in half of the Co–Co pairs at 2.55 Å, none at 2.65 Å and half at 4.64 Å", "energy_meV_per_magnetic_atom": 62}, {"order": "spins opposed in half of the Co–Co pairs at 2.55 Å, all at 2.65 Å and half at 4.64 Å", "energy_meV_per_magnetic_atom": 84}, {"order": "spins opposed in all of the Co–Co pairs at 2.55 Å, none at 2.65 Å and none at 4.64 Å", "energy_meV_per_magnetic_atom": 99}]}, "structure": {"origin_choice": 2, "cell": {"a": 2.669, "b": 3.639, "c": 5.231}, "sites": [["Co", "2a", 0.25, 0.25, 0.1161], ["Ir", "2a", 0.25, 0.25, 0.6367]], "relaxed_in": "r²SCAN", "starting_structure": "a calculated one from the Alexandria database"}, "ground_state": {"method": "r²SCAN", "program": "dft", "energy_above_hull_meV_per_atom": 59}, "notes_on_the_results": {"notes": ["By their coarse meshes of k-points, the list's energies can be several meV off.", "Another structure of this formula, one from the Materials Project in space group P-6m2, lies 48 meV per atom below the crystal.", "Spins are parallel out to 4.56 Å, and opposed in all of the Co–Co pairs at 4.61 Å and in all at 5.23 Å. The spins form (001) layers 1.2 to 4.0 Å apart, two up and two down.", "This is the lowest state found from 11 collinear starts. The list's distances and energies, per Co, are from rougher runs with fewer k-points, on the structure relaxed from parallel spins. With the two compared states relaxed and with the full k-points, this state lies 47 meV per Co below parallel spins. The list leaves out further states, from +86 up."]}}